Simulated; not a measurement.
{"formula": "Ti3Ni2Ru", "space_group": "P4/mmm", "property": "relaxed structure and formation energy", "method": {"name": "r²SCAN", "program": "dft", "known_error": "On magnetic metals in our tests, it missed measured formation enthalpies by 0.08 eV per atom and volumes by 2% on average. Its competing phases and elements may have used any of our builds. Put on one zero, their energies agreed within 0.13 meV per atom in nine of ten, but about one magnetic run in fifty ended in another state."}, "notes": ["A learned potential took the relaxation's first steps, and DFT finished it. No distortion of lower symmetry was looked for, except any that an order of spins or orbitals brings, so the crystal may be unstable against one.", "The hull is built from a list of measured and predicted phases of these elements, in the same method. Most of those were relaxed by a learned potential and then loosely by DFT, which in a few left the potential's cell as it was.", "In our tests the cohesive energies of 22 transition metals missed by 0.4 eV per atom on average, and a compound carries its elements' errors in proportion.", "The states at the Fermi level are averaged over about 0.1 eV.", "A label such as Ti1 counts that element's sites, in the structure's order.", "The formation energy is relative to ω-Ti (lower in r²SCAN than its usual form), ferromagnetic fcc Ni and hcp Ru.", "Our list of phases has no other structure of this formula, so none was compared."], "caution": "Some of these results are doubtful; see the notes after them.", "values": {"formation_energy_eV_per_atom": -0.489, "energy_above_hull_meV_per_atom": 58, "cohesive_energy_eV_per_atom": 5.43, "band_gap_eV": 0.0, "states_at_fermi_level_per_eV_per_atom": 0.84, "unenhanced_sommerfeld_coefficient_mJ_per_K2_per_mol_of_atoms": 1.97, "density_g_per_cm3": 7.29, "volume_Å3_per_atom": 13.75, "magnetic_order": "antiferromagnetic", "kind_of_order_is_decided_in_this_method": false, "net_moment_μB_per_formula_unit": 0.0, "dimensions_of_bonding": 3, "is_polar": false, "nearest_neighbours_Å": {"Ti–Ni": 2.59, "Ti–Ru": 2.64}, "neighbours": {"Ti1": "8 Ni at 2.59 Å and 6 Ti (2 at 2.90 and 4 at 3.06 Å)", "Ti2": "4 Ni at 2.61 Å, 4 Ru at 2.64 Å and 6 Ti (1 at 2.90, 1 at 3.03 and 4 at 3.06 Å)", "Ni": "8 Ti (4 at 2.59 and 4 at 2.61 Å), 5 Ni (1 at 2.87 and 4 at 3.06 Å) and 1 Ru at 2.98 Å", "Ru": "8 Ti at 2.64 Å, 2 Ni at 2.98 Å and 4 Ru at 3.06 Å"}, "lowest_mixture_of_other_formulas": [{"formula": "TiNi", "space_group": "Cmcm", "share_of_atoms": 0.667, "formation_energy_eV_per_atom": -0.4, "structure_is_from": "the Materials Project"}, {"formula": "TiRu", "space_group": "Pm-3m", "share_of_atoms": 0.333, "formation_energy_eV_per_atom": -0.839, "structure_is_from": "the Materials Project"}], "energy_above_that_mixture_meV_per_atom": 58}, "structure": {"cell": {"a": 3.055, "c": 8.836}, "sites": [["Ti", "1a", 0, 0, 0], ["Ti", "2g", 0, 0, 0.3286], ["Ni", "2h", 0.5, 0.5, 0.1625], ["Ru", "1d", 0.5, 0.5, 0.5]], "relaxed_in": "r²SCAN", "before_relaxation": {"source": "a calculated one from the Alexandria database", "space_group": "P4/mmm", "cell": {"a": 3.06, "c": 8.975}, "sites": [["Ti", "1a", 0, 0, 0], ["Ti", "2g", 0, 0, 0.3292], ["Ni", "2h", 0.5, 0.5, 0.1638], ["Ru", "1d", 0.5, 0.5, 0.5]]}}, "notes_on_the_results": {"notes": ["The magnetic order is undecided, since the lowest states are too close to rank with confidence. Only some starts reach its moments, and DFT often gives such a metal moments that the real one lacks, so this one's may not be real."]}, "run_times": {"relaxation_and_ground_state": ["The learned potential PET-OMat, first guess at the structure, which DFT may not use (6 atoms): 6 s on 4 vCPUs (AMD EPYC).", "r²SCAN single point, 24 runs: from 6 s (6 atoms, 128 k-points, spin-polarised) to 28 s (12 atoms, 200 k-points, spin-polarised, light settings) on 4 vCPUs (AMD EPYC), summing to 6.4 min.", "r²SCAN single point (12 atoms, 512 k-points, spin-polarised): 23 s on 16 vCPUs (AMD EPYC).", "r²SCAN relaxation, 2 runs (6 atoms, 432 k-points, 6 steps): 21 s and 22 s (spin-polarised) on 4 vCPUs (AMD EPYC).", "r²SCAN relaxation, 3 runs: from 9 s (6 atoms, 1,024 k-points, 5 steps) to 27 s (12 atoms, 288 k-points, spin-polarised, 6 steps) on 16 vCPUs (AMD EPYC), summing to 45 s.", "r²SCAN single point with band energies (12 atoms, 512 k-points, bands at 162 k-points, spin-polarised): 32 s on 16 vCPUs (AMD EPYC).", "Together these used 55 vCPU-minutes."]}}